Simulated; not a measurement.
{"formula": "HfTiN2", "space_group": "P4/mmm", "property": "dilute substitutional solute", "of": {"solute": "Si"}, "method": {"name": "r²SCAN supercell, relaxed in a fixed cell and corrected for its strain", "program": "dft", "known_error": "In pure non-magnetic metals, plain r²SCAN missed 22 measured heats of solution by 0.13 eV on average and up to 0.5, 32 changes of volume by 0.6 Å³ and up to 3.8, with transition metals' the worst, and 18 bindings with a vacancy by 0.07 eV and up to 0.2, and all three heats at saturation were 0.3 to 0.7 eV too high; no compound was checked."}, "notes": ["One atom of Si took the place of one of Ti or Hf or N in a supercell of 68 atoms that repeats every 9.3 Å, and the atoms were relaxed in the fixed cell. Each of four unlike sites was calculated.", "No site between the atoms was calculated. Each relaxation kept its starting symmetry, so a lower form with less would have been missed. Zero-point motion and the entropy of vibrations are left out.", "An element's sites are numbered in the order in which the structure lists them.", "The values leave out spin–orbit coupling."], "values": {"replaces": "Ti", "heat_of_solution_from_its_element_eV": 2.17, "chemical_potential_of_the_replaced_atom_for_that_heat_from_its_element_eV": -2.13, "heat_of_solution_at_saturation_eV": 2.67, "change_of_volume_Å3_per_solute_atom": -0.9}, "structure": {"cell": {"a": 3.116, "c": 4.395}, "sites": [["Hf", "1a", 0, 0, 0], ["Ti", "1d", 0.5, 0.5, 0.5], ["N", "1b", 0, 0, 0.5], ["N", "1c", 0.5, 0.5, 0]], "relaxed_in": "r²SCAN", "starting_structure": "an ordered model of a disordered alloy, made by putting other elements into a structure from the Materials Project or the Crystallography Open Database and relaxing it with the learned potential PET-OMat"}, "ground_state": {"method": "r²SCAN", "program": "dft", "energy_above_hull_meV_per_atom": 46, "magnetic_order": "none"}, "notes_on_the_results": {"notes": ["Its heat of solution on Ti is 2.17 eV, counted from Si (space group Fd-3m). That is for the growth of the host that favours the solute most, with a chemical potential, counted from the element at 0 K, of −2.13 eV for Ti, in equilibrium with solid TiN from the Materials Project and solid Hf₁₁N₁₂ from OQMD. It would be 2.27 eV on Hf, 2.78 eV on N1 and 4.20 eV on N2, in the growth that favours each. So those differences aren't site preferences. In a growth in which the host is poorest in Ti, the Si prefers the site of Ti to that of Hf by 0.10 eV. In a growth in which the host is poorest in Hf, the Si prefers the site of Ti to that of Hf by 0.10 eV. In a growth in which the host is poorest in N, the Si prefers the site of N1 to that of Ti by 0.55 eV. At saturation the heat on Ti is 2.67 eV, with chemical potentials, counted from the elements at 0 K, of −0.07 eV for Si and −1.69 eV for Ti, in equilibrium with solid HfN from OQMD, solid HfSi from the Materials Project and solid Si₃N₄ from the Materials Project. That heat depends on how stable solid HfN really is, for which only a predicted structure was used. The higher that is, the less dissolves. The host lies 46 meV per atom above its competing phases, which set the chemical potentials. Its own atoms' are on average that much higher, and one element's may be several times that, which would shift the heats.", "Relaxing moves the nearest atoms: 6 N by 0.13 to 0.25 Å inwards. By the cell's stress and the host's bulk modulus, each atom of Si would shrink the crystal by 0.9 Å³, or 9% of a mean atom's volume. No moment was put on the solute.", "The remaining notes are on the crystal's structure and ground state.", "Another structure of this formula, one from Alexandria in space group I4_1/amd, lies 6 meV per atom below the crystal."]}, "run_times": {"this_property": ["Choice of a supercell: 3 s on 16 vCPUs (Intel Xeon).", "r²SCAN single point (4 atoms, 3,570 k-points): 54 s on 4 vCPUs (Intel Xeon 6975P-C).", "r²SCAN single point, 10 runs: from 20 s (4 atoms, 3,570 k-points) to 5.0 min (68 atoms, 210 k-points) on 16 vCPUs (AMD EPYC), summing to 24 min.", "r²SCAN relaxation in a fixed cell, 8 runs (68 atoms, 3×3×3 k-mesh): from 50 s to 92 s (both of those: 4 steps) on 16 vCPUs (AMD EPYC), summing to 9.1 min.", "Together these used 8.8 vCPU-hours.", "Its runs, timed or not, include those on the perfect crystal, but not any shared ones behind its elements' energies and its competing phases."]}}